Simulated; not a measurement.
{"formula": "Al11O15N", "space_group": "P1", "property": "point defect", "of": {"defect": "interstitial O"}, "method": {"name": "HSE06 supercell at one k-point, with the atoms held where r²SCAN left them after a search in PBEsol, and corrected for its size", "program": "VASP 6.6.1, with our DFT code for the band gap and the permittivities, and pydefect 0.10.1 for the correction"}, "notes": ["Charges from +2 to −2 were calculated, in a supercell of 108 atoms whose images lie 11.1 Å apart. There, at one mean-value k-point, away from Γ, VASP relaxed 17 defect structures with PBEsol, and then, with r²SCAN, the best at each charge that the defect held. A relaxation stops, often at its first step in the second functional, once it is predicted to gain under 4 meV more in the first or 8 meV in the second, and that gain is counted. One that runs out of steps may have up to 50 meV left. The size correction (after Kumagai and Oba) uses a static permittivity of 8.5 to 9.1 by axis.", "But for a few atoms, the crystal's cell is nearly 2 copies of a smaller one. The smaller cell's bands and phonon branches are folded into this one's zone, so a gap may be direct, or a state or mode lie at Γ, only by that folding.", "Each charge's spin was chosen at a k-point that splits degenerate levels, and in PBEsol unless another came close there, so a higher one may be the true one. Only its likeliest places were calculated, so a lower one may have been missed. Only the nearest neighbours are listed, so longer bonds may be left out.", "The remaining notes are on the crystal's structure and ground state.", "The gap in r²SCAN is typically 20 to 30% too narrow, by our tests."], "caution": "Some of these results are doubtful; see the notes after them.", "values": {"host_band_gap_eV": 5.96, "stable_charges": [1, 0, -1, -2], "transition_levels": [{"charges": "+1/0", "above_valence_band_eV": 0.38, "below_conduction_band_eV": 5.57}, {"charges": "0/-1", "above_valence_band_eV": 3.23, "below_conduction_band_eV": 2.73}, {"charges": "-1/-2", "above_valence_band_eV": 3.89, "below_conduction_band_eV": 2.06}]}, "structure": {"cell": {"a": 5.58, "b": 5.642, "c": 7.872, "alpha": 89.85, "beta": 88.84, "gamma": 89.77}, "sites": [["Al", "1a", 0, 0, 0], ["Al", "1a", 0.0009, 0.4875, 0.0002], ["Al", "1a", 0.0145, 0.2455, 0.6168], ["Al", "1a", 0.0311, 0.7396, 0.3555], ["Al", "1a", 0.2668, 0.2421, 0.2382], ["Al", "1a", 0.2721, 0.7498, 0.7372], ["Al", "1a", 0.5007, 0.745, 0.1191], ["Al", "1a", 0.5196, 0.236, 0.8568], ["Al", "1a", 0.5343, 0.002, 0.4844], ["Al", "1a", 0.5328, 0.4884, 0.4743], ["Al", "1a", 0.7596, 0.7499, 0.738], ["O", "1a", 0.0163, 0.9745, 0.7453], ["O", "1a", 0.0171, 0.5157, 0.7461], ["O", "1a", 0.035, 0.4869, 0.2278], ["O", "1a", 0.0365, 0.9951, 0.2283], ["O", "1a", 0.242, 0.7405, 0.978], ["O", "1a", 0.2484, 0.2436, 0.9927], ["O", "1a", 0.2812, 0.2465, 0.4818], ["O", "1a", 0.283, 0.7342, 0.4968], ["O", "1a", 0.497, 0.4889, 0.245], ["O", "1a", 0.4975, 0.9958, 0.2508], ["O", "1a", 0.5161, 0.5079, 0.7297], ["O", "1a", 0.7531, 0.2488, 0.4987], ["O", "1a", 0.7619, 0.7383, 0.4896], ["O", "1a", 0.7754, 0.7425, 0.9853], ["O", "1a", 0.7877, 0.2458, 0.972], ["N", "1a", 0.5149, 0.9737, 0.727]], "relaxed_in": "r²SCAN", "starting_structure": "a calculated one from the Materials Project"}, "ground_state": {"method": "r²SCAN", "program": "our DFT code", "energy_above_hull_meV_per_atom": 53, "magnetic_order": "none"}, "notes_on_the_results": {"notes": ["VASP then ran HSE06 on five of the defect's structures and on the perfect cell, with the atoms held. Those are the states that were stable in r²SCAN or might become so, and the hybrid hasn't tested any other charge. The valence-band top is the perfect cell's highest level, moved by r²SCAN's step from its k-point to the true top, and the gap of 6.0 eV is HSE06's by our DFT code.", "As the Fermi level rises through the gap, the defect's charge goes from +1 to 0, then −1, then −2. (+1/0) lies 0.38 eV above the valence-band top and 5.57 eV below the conduction-band bottom. (0/−1) lies 3.23 eV above the valence-band top and 2.73 eV below the conduction-band bottom. (−1/−2) lies 3.89 eV above the valence-band top and 2.06 eV below the conduction-band bottom.", "Counting from the valence-band top, the study from r²SCAN's energies, in the same gap, has (+1/0) at 0.75 eV; (0/−1) at 3.10 eV; (−1/−2) at 4.14 eV.", "At a charge of −2, it has 4 Al at 1.77 to 2.05 Å and 1 O at 2.11 Å, and one O atom has moved 0.9 Å away from it. At a charge of −1, with one unpaired electron and 85% of the atoms' spin on two O, it has 3 Al at 1.79 to 2.17 Å and 2 O at 2.01 to 2.17 Å, and one O atom has moved 1.2 Å away from it. At a charge of 0, it has 1 O at 1.48 Å, and one O atom has moved 0.9 Å away from it. At a charge of +1, with one unpaired electron and 81% of the atoms' spin on three O, it has 1 O at 1.39 Å, and one O atom has moved 0.8 Å away from it.", "At a charge of +1, HSE06 leaves a force of 2.0 eV/Å, net of any in the perfect cell, on an atom, so that state might gain up to some tenths of an eV by relaxing.", "In the study in r²SCAN, the last hole at a charge of +1 is bound hardly more deeply, if at all, than one that traps itself in the perfect crystal, which gains 1.19 eV with its self-interaction avoided. So it may belong or pass to the host, and that charge may not be stable. HSE06 often makes so wide a gap too narrow, by a few tenths of an eV or, in the widest, by over 2 eV, so levels may lie further from one edge or both than is given, and one just inside the true gap may be missed."], "on_the_method": {"known_error": "This sort of defect wasn't checked systematically, but donors' levels deeper than 0.1 eV were 0.3 eV from measured ones on average, and anion vacancies' 0.5 eV."}}, "run_times": {"this_property": ["Our DFT code, r²SCAN single point (27 atoms, 36 k-points): 31 s on 4 vCPUs (Intel Xeon Platinum 8375C).", "Our DFT code, HSE06 single point with band energies (27 atoms, 24 k-points, bands at 1 k-point): 1.7 min on 16 vCPUs (AMD EPYC).", "Our DFT code, r²SCAN single point with band energies (27 atoms, 72 k-points, bands at 4 k-points): 13 s on 16 vCPUs (AMD EPYC).", "Our DFT code, r²SCAN DFPT Γ-point phonons, permittivity and Born charges with their ground state (27 atoms, 36 k-points, further k-points of its own for the field's response): 62 s on 16 vCPUs (AMD EPYC).", "pydefect, finite-size charge corrections, 20 runs: 2 to 4 s each on 4 vCPUs, summing to 48 s.", "Its runs, timed or not, include those on the perfect crystal, and the semilocal search for the defect's structures."]}}